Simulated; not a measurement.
{"series": "Scattering at Ru(10-10), ending in Ru that lies 0.78 Å above the next layer, with an ordered layer", "what_changes": "the layer", "about": "These values are gathered from the members' own records, and the series may have further members that aren't given here. A pair of members is compared in the methods that have both. The methods disagree on it if two put it in opposite orders, each by more than any stated margin, and it's otherwise too close to tell if one is within that margin. Signs are counted likewise. A percentage is null where the mean size is within the margin. Agreement between methods doesn't show that they're right.", "quantities": [{"quantity": "drift_lost", "methods_and_checks": [{"for": ["flat and bare"], "about": "Plane-wave PAW DFT in the DFT code gave the probabilities with which the face reflects each Bloch state at the Fermi level of a half-infinite crystal into each other one. Boltzmann's equation then gave what that costs a current along the face, with the crystal's own band velocities and one mean free path for all states. Nothing is fitted. Each face is flat, and was relaxed in r²SCAN in its smallest repeat. All methods share those structures. Faces and their endings were chosen by their geometry, and not by their energies. drift_lost is 0 for a face that keeps every electron's velocity along it, and 1 for a diffuse one, and it passes 1 where electrons are turned back. One minus it is the specularity that gives a thick film the same resistivity under Fuchs' boundary condition on this crystal's own Fermi surface. That isn't the one that the free-electron formula would fit, nor the share that keeps its wavevector. The added resistivity times the thickness is for one such face on a film that is much thicker than the mean free path, and doesn't depend on that path. Both are means over the current's directions in the face, unless one is named. A point defect's cross-section is the rise in drift_lost over the flat bare face's, times the area for each defect. The atoms are frozen. Left out are roughness on scales beyond the cell, any conduction by surface states or by a covering layer itself, collisions while an electron lingers at the face, and a thin film's own quantised bands. This method missed its lab check. The main method differed from 14 measured rises in resistivity of thin single-crystal films, of 6 elemental metals, by a factor of 1.8 on average (all too low), with a guessed roughness or cover and the other face diffuse. In the one magnet it was over fourfold too low. It differed from 12 measured effects of covering or roughening a face by a factor of 2.0 on average, and on differences between one metal's covers did hardly better than predicting none. Nearly all of those measurements are from one laboratory. No compound has a firm check. Earlier calculations of scattering at faces missed too. For adsorbates in eight small cells, a cutoff of 570 eV, a thicker slab and a denser self-consistent mesh each moved drift_lost by at most 1.5%, four times the summed k-points by at most 3% (but one bare face's by 7%), and a deeper and finer relaxation by at most 6%. Cells 1.5 times as wide moved it by at most 3% for four rough faces and by +13% for an oxidised one, and raised four lone adsorbates' cross-sections by 0 to 23%. A smearing of 0.2 eV can itself change a face's reflections. Quantum wave packets, in tight-binding models fitted to DFT, were run on wide unrelaxed films 4 to 10 nm thick, with a lifetime of 15 fs. Their rise over the bulk's resistivity was the following multiple of this model's for the same finite film: 1.07 to 1.4 for rough Cu(111) and Cu(100), 1.4 to 1.6 for rough Rh(111), 1.6 to 2.4 for rough Mo(100), 0.8 to 0.9 for flat Cu(111), 1.2 to 1.3 for flat Rh(111), and 1.6 to 1.9 for flat Mo(100). On flat Cu(100) they gave a rise of 2 to 4%, where this model gives under 0.5%."}, {"for": ["an ordered layer of H, with one on each of the face's smallest repeats", "an ordered layer of O, with one on each of the face's smallest repeats"], "about": "Plane-wave PAW DFT in the DFT code gave the probabilities with which the face reflects each Bloch state at the Fermi level of a half-infinite crystal into each other one. Boltzmann's equation then gave what that costs a current along the face, with the crystal's own band velocities and one mean free path for all states. Nothing is fitted. Structures were relaxed in r²SCAN (with rVV10 under a sheet), in cells about 1 nm wide, but for steps and ordered layers. A learned potential first relaxed any defects and roughness, and annealed or melted any cover that was laid at random, which may have ordered. All methods share those structures. Faces and their endings were chosen by their geometry, and not by their energies. drift_lost is 0 for a face that keeps every electron's velocity along it, and 1 for a diffuse one, and it passes 1 where electrons are turned back. One minus it is the specularity that gives a thick film the same resistivity under Fuchs' boundary condition on this crystal's own Fermi surface. That isn't the one that the free-electron formula would fit, nor the share that keeps its wavevector. The added resistivity times the thickness is for one such face on a film that is much thicker than the mean free path, and doesn't depend on that path. Both are means over the current's directions in the face, unless one is named. A point defect's cross-section is the rise in drift_lost over the flat bare face's, times the area for each defect. The atoms are frozen. Left out are roughness on scales beyond the cell, any conduction by surface states or by a covering layer itself, collisions while an electron lingers at the face, and a thin film's own quantised bands. This method missed its lab check. The main method differed from 14 measured rises in resistivity of thin single-crystal films, of 6 elemental metals, by a factor of 1.8 on average (all too low), with a guessed roughness or cover and the other face diffuse. In the one magnet it was over fourfold too low. It differed from 12 measured effects of covering or roughening a face by a factor of 2.0 on average, and on differences between one metal's covers did hardly better than predicting none. Nearly all of those measurements are from one laboratory. No compound has a firm check. Earlier calculations of scattering at faces missed too. For adsorbates in eight small cells, a cutoff of 570 eV, a thicker slab and a denser self-consistent mesh each moved drift_lost by at most 1.5%, four times the summed k-points by at most 3% (but one bare face's by 7%), and a deeper and finer relaxation by at most 6%. Cells 1.5 times as wide moved it by at most 3% for four rough faces and by +13% for an oxidised one, and raised four lone adsorbates' cross-sections by 0 to 23%. A smearing of 0.2 eV can itself change a face's reflections. Quantum wave packets, in tight-binding models fitted to DFT, were run on wide unrelaxed films 4 to 10 nm thick, with a lifetime of 15 fs. Their rise over the bulk's resistivity was the following multiple of this model's for the same finite film: 1.07 to 1.4 for rough Cu(111) and Cu(100), 1.4 to 1.6 for rough Rh(111), 1.6 to 2.4 for rough Mo(100), 0.8 to 0.9 for flat Cu(111), 1.2 to 1.3 for flat Rh(111), and 1.6 to 1.9 for flat Mo(100). On flat Cu(100) they gave a rise of 2 to 4%, where this model gives under 0.5%."}], "members": [{"member": "flat and bare", "r²SCAN": 0.44, "PBEsol": 0.436, "LAK": 0.441}, {"member": "an ordered layer of H, with one on each of the face's smallest repeats", "note": "It has one in each 11.5 Å². The layer's amount and order were imposed, and its stability wasn't tested. The layer was given the face's own period, so it can change no wavevector along it, as one with a moiré or with disorder could.", "r²SCAN": 0.356, "PBEsol": 0.344, "LAK": 0.366}, {"member": "an ordered layer of O, with one on each of the face's smallest repeats", "note": "It has one in each 11.5 Å². The layer's amount and order were imposed, and its stability wasn't tested. The layer was given the face's own period, so it can change no wavevector along it, as one with a moiré or with disorder could.", "r²SCAN": 0.462, "PBEsol": 0.457, "LAK": 0.464}], "agreement": {"margin": 0.02, "all methods": {"on_each_member's_sign": {"agree": 3, "disagree": 0}, "on_each_pair's_order": {"agree": 3, "disagree": 0}}, "PBEsol against r²SCAN": {"on_each_member's_sign": {"agree": 3, "disagree": 0}, "on_each_pair's_order": {"agree": 3, "disagree": 0}, "mean_difference": -0.007, "mean_absolute_difference_as_percent_of_the_mean_size": 1.7, "mean_absolute_difference_in_changes_between_members_as_percent_of_their_mean_size": 7.5}, "LAK against r²SCAN": {"on_each_member's_sign": {"agree": 3, "disagree": 0}, "on_each_pair's_order": {"agree": 3, "disagree": 0}, "mean_difference": 0.00433, "mean_absolute_difference_as_percent_of_the_mean_size": 1.0, "mean_absolute_difference_in_changes_between_members_as_percent_of_their_mean_size": 8.5}}}]}